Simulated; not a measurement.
{"formula": "CsF", "space_group": "Fm-3m", "property": "the elastic constants, and the bulk, shear and Young's moduli", "method": {"name": "small strains, starting from the crystal as relaxed in vdW-DF-cx", "program": "VASP 6.6.1", "run_in": "vdW-DF-cx", "as_run": ["VASP strained the relaxed crystal, in vdW-DF-cx."], "in_general": "The cell is strained slightly along each independent direction, its atoms are relaxed, and the elastic constants are read from the stresses, in the ground state's own method and magnetic order. The moduli are Hill's means for a dense polycrystal at 0 K. They say how a perfect crystal gives at first, and nothing of when it yields or breaks. Our DFT code, VASP or ABINIT gives the forces and stresses, and our own scripts fit the constants to them. Outside our DFT code they also relax the atoms, and they correct VASP's stress for its cutoff."}, "notes": ["VASP strained the relaxed crystal, in vdW-DF-cx."], "structure": {"cell": {"a": 5.99}, "sites": [["Cs", "4a", 0, 0, 0], ["F", "4b", 0.5, 0.5, 0.5]], "relaxed_in": "vdW-DF-cx", "starting_structure": "a measured one from the Crystallography Open Database"}, "values": {"bulk_modulus_in_GPa": 23, "shear_modulus_in_GPa": 11, "Young's_modulus_in_GPa": 28}, "notes_on_the_results": {"notes": ["Elastic constants in GPa (atoms relaxed under strains of about 1%): C₁₁ = 48.4, C₁₂ = 10.4, C₄₄ = 7.1.", "A polycrystal, by Hill's mean: bulk modulus 23.1 GPa, shear modulus 10.7 GPa, Young's modulus 27.7 GPa, Poisson's ratio 0.30."]}, "run_times": {"this_calculation": ["The learned potential PET-OMat, finite-difference Hessian to precondition DFT's relaxation, 2 runs (2 atoms): 1 s each on 4 vCPUs (AMD EPYC).", "VASP, vdW-DF-cx relaxation in a fixed cell for the elastic constants, 2 runs (2 atoms, 7×7×7 k-mesh, 1 step): 26 to 38 s each on 16 vCPUs.", "Together these used 17 vCPU-minutes."]}}